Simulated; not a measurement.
{"formula": "MgSnO3", "space_group": "R-3", "property": "Seebeck coefficient against doping and temperature", "of": {"carriers": "electrons"}, "method": {"name": "Boltzmann equation at a constant relaxation time, on HSE06's bands with spin–orbit coupling, as our own script fitted them to its levels and r²SCAN's", "program": "The DFT code and BoltzTraP2 26.3.1", "known_error": "In our only tests with gaps over 1 eV in r²SCAN, on three oxides and TiCoSb, whose gaps reach 2.2 eV, it fell short of all 14 measured coefficients, typically by a third."}, "notes": ["BoltzTraP2 interpolated the bands from 218 k-points that symmetry leaves distinct, and misses further points near the edges by about 4 meV.", "Each mass is that of one parabolic band with as many electrons and the same conductivity or Seebeck coefficient.", "The values without an axis are for grains of all orientations side by side.", "While one sign of carrier conducts, the coefficient depends on how the relaxation time changes with energy, and not on its length. The second set of values has scattering in proportion to the density of states, which in doped crystals missed measurements by more, nearly always falling short, and sometimes had the wrong sign.", "The highest power factor is sought among the dopings of 10¹⁷ to 10²¹ per cm³ that give the coefficient the carriers' own sign, and leave the Fermi level within 0.5 eV of the gap.", "Doping only moves the Fermi level in the static crystal's bands, which is crude at 10²¹ per cm³. Phonon drag and polarons are left out, and whether the crystal can be so doped or so heated isn't calculated.", "The remaining notes are on the crystal's structure and ground state.", "The gap in r²SCAN is typically 20 to 30% too narrow, by our tests."], "caution": "Some of these results are doubtful; see the notes after them.", "structure": {"cell": {"a": 5.265, "c": 14.102}, "sites": [["Mg", "6c", 0, 0, 0.1435], ["Sn", "6c", 0, 0, 0.3523], ["O", "18f", 0.0056, 0.3031, 0.2512]], "relaxed_in": "r²SCAN", "starting_structure": "a calculated one from the Materials Project"}, "values": {"net_doping_per_cm3": [1e+18, 1e+19, 1e+20, 1e+21], "seebeck_coefficient_microvolt_per_K": {"300 K": [-348, -163, -46, null], "600 K": [-436, -243, -88, null], "900 K": [-490, -295, -123, null]}, "seebeck_coefficient_with_scattering_by_density_of_states_microvolt_per_K": {"300 K": [-301, -124, -27, null], "600 K": [-388, -197, -55, null], "900 K": [-439, -245, -82, null]}, "seebeck_coefficient_by_axis_microvolt_per_K": {"a": {"300 K": [-348, -163, -46, null], "600 K": [-437, -244, -88, null], "900 K": [-490, -295, -124, null]}, "c": {"300 K": [-348, -162, -46, null], "600 K": [-436, -243, -88, null], "900 K": [-490, -295, -123, null]}}, "conductivity_over_relaxation_time_1e18_per_ohm_m_s": {"300 K": [0.087, 0.86, 7.9, null], "600 K": [0.084, 0.83, 7.8, null], "900 K": [0.081, 0.81, 7.6, null]}, "conductivity_over_relaxation_time_by_axis_1e18_per_ohm_m_s": {"a": {"300 K": [0.088, 0.88, 8.0, null], "600 K": [0.086, 0.85, 7.9, null], "900 K": [0.083, 0.82, 7.8, null]}, "c": {"300 K": [0.083, 0.83, 7.5, null], "600 K": [0.081, 0.8, 7.4, null], "900 K": [0.078, 0.77, 7.3, null]}}, "fermi_level_above_the_conduction_band_bottom_eV": {"300 K": [-0.04, 0.04, 0.23, null], "600 K": [-0.13, 0.0, 0.22, null], "900 K": [-0.25, -0.06, 0.2, null]}, "conductivity_mass_in_electron_masses": {"300 K": [0.33, 0.33, 0.36, null], "600 K": [0.34, 0.34, 0.36, null], "900 K": [0.35, 0.35, 0.37, null]}, "seebeck_mass_in_electron_masses": {"300 K": [0.32, 0.32, 0.33, null], "600 K": [0.32, 0.32, 0.33, null], "900 K": [0.33, 0.33, 0.34, null]}, "highest_power_factor_over_relaxation_time_1e10_W_per_m_K2_s": {"300 K": 2.3, "600 K": 6.4, "900 K": 12}, "doping_at_that_power_factor_per_cm3": {"300 K": 1e+19, "600 K": 5e+19, "900 K": 9e+19}, "seebeck_coefficient_at_that_power_factor_microvolt_per_K": {"300 K": -136, "600 K": -131, "900 K": -133}, "gap_of_these_bands_eV": 4.51}, "ground_state": {"method": "r²SCAN", "program": "dft", "energy_above_hull_meV_per_atom": 9, "magnetic_order": "none"}, "notes_on_the_results": {"notes": ["The bands are r²SCAN's, corrected by a fit to HSE06's own levels at 44 k-points. Near the edges the fit misses a point that is left out of it by about 5 meV, on average.", "The bands have a gap of 4.51 eV, against a gap of 3.54 eV in r²SCAN with spin–orbit coupling.", "Within 0.3 eV of their bottom, the conduction bands have minima at Γ (one valley).", "A null Seebeck coefficient at one doping is where the Fermi level would lie over 0.5 eV beyond the gap, which wasn't calculated."]}, "run_times": {"this_property": ["r²SCAN+SOC single point with band energies, 6 runs (10 atoms, 98 k-points): from 6 s (bands at 6 k-points) to 15 s (bands at 89 k-points) on 16 vCPUs (AMD EPYC), summing to 59 s.", "Gaussian-process model of a hybrid's correction to the bands, 3 runs: 2 s each on 4 vCPUs (Intel Xeon), summing to 6 s.", "HSE06+SOC single point with band energies, 2 runs (10 atoms, 50 k-points, light settings): 52 s (bands at 15 k-points) and 64 s (bands at 19 k-points) on 16 vCPUs (AMD EPYC).", "BoltzTraP2, band interpolation and Boltzmann transport (10 atoms, 10 bands, 218 irreducible k-points): 10 s on 4 vCPUs (Intel Xeon).", "BoltzTraP2, band interpolation and search for valleys (10 atoms, 10 bands, 218 irreducible k-points): 4 s on 4 vCPUs (Intel Xeon).", "Together these used 48 vCPU-minutes."]}}